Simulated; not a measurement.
{"material": "amorphous Al₈₀B₁₃Ca₇ oxide", "family": "silicate glasses and oxynitrides", "design": {"base": "Al", "second": "Ca", "second_percent": 7, "third": "B", "third_percent": 13, "fourth": null, "fourth_percent": 0, "nitrogen": 0}, "nominal_atomic_percent": {"Al": 32.45, "B": 5.27, "Ca": 2.84, "O": 59.43}, "method": "The learned potential PET-MAD-S 1.6 cooled 6 melts of about 101 atoms (starting temperature 3300 to 3700 K) at 90 to 100 K/ps, with its pressure corrected to DFT's, to 45% of their starting temperature, and then to 300 K in a few ps. r²SCAN+rVV10 then relaxed each glass's atoms and volume at 0 K. Springs kept the hot anions from pairing. So fast a quench leaves more disorder than a real glass has, and the composition may really crystallise or unmix. VASP then calculated the cells in r²SCAN+rVV10 at one k-point, without spin. A cell counts as relaxed if no force is over 0.15 eV/Å. A learned potential proposes how the ions follow a strain or a field, and directions in which it slides are pinned. That can leave one cell's modulus a fifth too high. The moduli are Voigt's averages, an upper bound. Neighbours are counted within 1.32 times the cation's usual distance to its three nearest anions, and their means are over the cations. The mean bond length averages each kind of bond's median. The formation energy is from the elements' crystals and molecules, whose runs had their own cutoff and k-meshes, with no correction. The electrons' responses are plain r²SCAN's. The spectrum is of independent electrons on a finer mesh, with the empty bands raised by HSE06's shift. Tauc's line is fitted where α is 30,000 to 200,000 per cm, and no gap is given where it ends well below the cells' lowest transitions. The index is at 633 nm, from ε∞ in a finite field, with that spectrum's dispersion.", "check_against_measurements": {"summary": "Against measurements on dense films and bulk glasses of oxides and oxynitrides, this method's mean error, and its root-mean-square error in a change, were: density 1% low and 5% (45 cases); Young's modulus 18% low and 21% (29 cases); index 1% high and 3% (34 cases); dielectric constant κ 3% low and 37% (76 cases); Tauc gap 13% low and 23% (31 cases, and 1 with no value). Over amorphous materials of all sorts, they were 1% high and 2% for 50 bond lengths, and 1% high and 13% for 53 coordination numbers. No formation energy or thermal conductivity was compared.", "properties": {"density": {"bar": "met", "least_change_taken_as_resolved": "12%"}, "Young's modulus": {"bar": "missed, with an error in a change of 21% (23% among films), against a bar of 11% and 64% for predicting no change", "least_change_taken_as_resolved": "26%"}, "refractive index": {"bar": "missed, with an error in a change of 4.1% among films, against a bar of 3.5% and 19% for predicting no change", "least_change_taken_as_resolved": "7%"}, "dielectric constant κ": {"bar": "missed, with an error in a change of 37% (45% among films), against a bar of 15% and 90% for predicting no change", "least_change_taken_as_resolved": "57%"}, "Tauc gap": {"bar": "missed, with an error in a change of 23%, against a bar of 9% and 39% for predicting no change", "least_change_taken_as_resolved": "26%"}, "mean bond length": {"bar": "missed, with an error in a change of 2.7% among films, against a bar of 2% and 22% for predicting no change", "least_change_taken_as_resolved": "4%"}, "mean coordination number": {"bar": "missed, with an error in a change of 13% (15% among films), against a bar of 10% and 69% for predicting no change", "least_change_taken_as_resolved": "17%"}}}, "density_g_per_cm3": {"mean": 3.01, "standard_error": 0.022, "cells": 6}, "youngs_modulus_gpa": {"mean": 126.374, "standard_error": 5.431, "cells": 6}, "refractive_index": {"mean": 1.657, "standard_error": 0.004, "cells": 4}, "static_dielectric_constant": {"mean": 8.797, "standard_error": 0.491, "cells": 4}, "tauc_gap_ev": {"mean": 5.85, "standard_error": 0.02, "cells": 4}, "mean_coordination": {"mean": 4.51, "standard_error": 0.028, "cells": 6}, "mean_bond_length_angstrom": {"mean": 1.827, "standard_error": 0.007, "cells": 6}, "formation_energy_ev_per_atom": {"mean": -3.144, "standard_error": 0.004, "cells": 6}, "reuss_lower_bound_on_youngs_modulus_gpa": 92.886, "neighbours": {"Al": {"O": {"number": 4.577, "median_distance_angstrom": 1.81}}, "B": {"O": {"number": 3.188, "median_distance_angstrom": 1.384}}, "Ca": {"O": {"number": 6.235, "median_distance_angstrom": 2.395}}, "O": {"Al": {"number": 2.499, "median_distance_angstrom": 1.81}, "B": {"number": 0.284, "median_distance_angstrom": 1.384}, "Ca": {"number": 0.295, "median_distance_angstrom": 2.395}}}, "spectrum": {"note": "Near and below the gap it includes the defect states that so fast a quench leaves.", "photon_energy_ev": [4.8, 5.3, 5.8, 6.3, 6.8, 7.3, 7.8, 8.3, 8.8], "epsilon_2": [0.0, 0.003, 0.02, 0.067, 0.164, 0.332, 0.558, 0.8, 1.135]}, "notes_on_the_results": {"remarks": ["HSE06's highest filled and lowest empty levels at Γ, which may be a defect's, lie 5.73, 5.21, 5.42, 5.77 eV apart in the cells. It puts the six levels on each side of the gap 1.16 eV further apart, on average, than r²SCAN does.", "Tauc's line is fitted to the cells' mean r²SCAN spectrum of independent electrons, raised by that much, where α is 30,000 to 200,000 cm⁻¹. α first reaches 10,000 cm⁻¹ at 6.30 eV and 100,000 cm⁻¹ at 7.65 eV.", "The cells' own indices are 1.646, 1.656, 1.657, 1.668, and those cells' mean density is 3.000 g/cm³."]}, "run_times": ["melt and quench on the learned potential PET-MAD-S 1.6 (with VASP's single points, to correct its pressure), 6 runs (99 to 101 atoms): 5,786 to 6,573 s each on 4 vCPUs (AMD EPYC).", "r²SCAN+rVV10 relaxation in VASP, 6 runs (99 to 101 atoms): 231 to 392 s each on 16 vCPUs (AMD EPYC, Intel Xeon).", "r²SCAN response to a field in VASP, 4 runs (101 atoms): 1,016 to 1,259 s each on 16 vCPUs (AMD EPYC).", "r²SCAN+rVV10 force constants in VASP, 4 runs (101 atoms): 493 to 811 s each on 16 vCPUs (AMD EPYC, Intel Xeon).", "r²SCAN+rVV10 elastic constants in VASP, 6 runs (99 to 101 atoms): 692 to 1,390 s each on 16 vCPUs (AMD EPYC, Intel Xeon).", "HSE06 levels in VASP, 4 runs (101 atoms): 96 to 185 s each on 16 vCPUs (AMD EPYC, Intel Xeon).", "r²SCAN optical spectrum in VASP, 4 runs (101 atoms): 409 to 572 s each on 16 vCPUs (AMD EPYC)."]}